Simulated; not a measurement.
{"formula": "Ba3YMg4", "space_group": "P4/mmm", "property": "magnetic moments under pressure", "method": {"name": "r²SCAN, from cells of slightly less and more volume with the shape and atoms relaxed, at 0 K", "program": "dft", "known_error": "In our tests of r²SCAN on three strongly magnetic metals, the net moment's fall with pressure was within 12% of the measured one in two of them, but three times too small in YFe₂, and in 29 crystals whose d ln m/d ln V was 1 or more, another meta-GGA found no magnetic order in half, and typically differed by a factor of two in the rest."}, "caution": "The crystal's structure or ground state is in some doubt; see the notes after the results.", "values": {"log_moment_slope_with_log_volume": null, "hydrostatic_bulk_modulus_GPa": 20.9}, "structure": {"cell": {"a": 4.142, "c": 17.53}, "sites": [["Ba", "1a", 0, 0, 0], ["Ba", "2g", 0, 0, 0.2681], ["Y", "1b", 0, 0, 0.5], ["Mg", "2h", 0.5, 0.5, 0.1329], ["Mg", "2h", 0.5, 0.5, 0.4063]], "relaxed_in": "r²SCAN", "starting_structure": "a calculated one from the Alexandria database"}, "ground_state": {"method": "r²SCAN", "program": "dft", "energy_above_hull_meV_per_atom": 42, "magnetic_order": "ferromagnetic", "kind_of_order_is_decided_in_this_method": false}, "notes_on_the_results": {"notes": ["With 2% less and more volume (steps of 0.02 in ln V), and the shape and atoms relaxed, in the same magnetic order, the pressure changes by +0.43 and −0.40 GPa, which is a bulk modulus of 20.9 GPa. Each 1% of volume changes a by 0.35% and c by 0.31%.", "The moments are too weak for a slope, at 0.042 μB per atom. From the squeezed cell to the stretched one, the integral of the spin density's size is 0.042, 0.042 and 0.042 μB per atom.", "The remaining notes are on the crystal's structure and ground state.", "The magnetic order is undecided, since a rougher run with opposed spins, which are slight within the atomic spheres, ended near or below parallel spins and wasn't followed up. DFT often gives a metal weak moments that the real one lacks, so this one's may not be real."]}, "run_times": {"this_property": ["r²SCAN relaxation in a fixed cell, 5 runs (8 atoms, 288 k-points, spin-polarised): from 17 s to 40 s (both of those: 3 steps) on 16 vCPUs, summing to 2.0 min."]}}